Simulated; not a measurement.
{"formula": "Ga2O3", "space_group": "R-3c", "property": "point defect", "of": {"defect": "F on O's site"}, "method": {"name": "DD-RSH-CAM supercell at one k-point, with the atoms relaxed from where r²SCAN left them after a search in PBEsol, and corrected for its size, with r²SCAN's changes of energy in a larger supercell of 190 atoms", "program": "VASP 6.6.1, with our DFT code for the band gap and the permittivities, and pydefect 0.10.1 for the correction", "known_error": "Seventeen donors' levels were 0.19 eV from measured ones on average, but the six deeper than 0.1 eV were 0.4 off and the worst 1.7; those tests had no larger supercell and no relaxation in the hybrid."}, "notes": ["Charges from +1 to −1 were calculated, in a supercell of 80 atoms whose images lie 10.0 Å apart. There, at one mean-value k-point, away from Γ, VASP relaxed nine defect structures with PBEsol, and then, with r²SCAN, the best at each charge that the defect held. A relaxation stops, often at its first step in the second functional, once it is predicted to gain under 4 meV more in the first or 8 meV in the second, and that gain is counted. One that runs out of steps may have up to 50 meV left. The size correction (after Kumagai and Oba) uses a static permittivity of 12.3 to 18.0 by axis.", "A DX centre isn't ruled out, since the search has missed that deep state of charge −1 in other such donors. Only the nearest neighbours are listed, so longer bonds may be left out.", "The remaining notes are on the crystal's structure and ground state.", "The measured crystal that matches it was made under high pressure, and may be only metastable at normal pressure.", "A real form can lie above another if it is made at high pressure or temperature. DFT can also misrank two forms, as r²SCAN puts rutile above anatase, and hcp Co above bcc.", "The gap in r²SCAN is typically 20 to 30% too narrow, by our tests."], "caution": "Some of these results are doubtful; see the notes after them.", "values": {"host_band_gap_eV": 5.88, "stable_charges": [1, 0], "further_charges_may_be_stable": true, "transition_levels": [{"charges": "+1/0", "above_valence_band_eV": 5.86, "below_conduction_band_eV": 0.02, "kind": "shallow donor"}]}, "structure": {"cell": {"a": 4.985, "c": 13.441}, "sites": [["Ga", "12c", 0, 0, 0.1446], ["O", "18e", 0.3036, 0, 0.25]], "relaxed_in": "r²SCAN", "starting_structure": "a measured one from the Crystallography Open Database"}, "ground_state": {"method": "r²SCAN", "program": "our DFT code", "energy_above_hull_meV_per_atom": 18, "magnetic_order": "none"}, "notes_on_the_results": {"notes": ["VASP then relaxed the perfect cell and two of the defect's structures in DD-RSH-CAM, on the same lattice. The perfect cell's atoms hardly moved. The valence-band top is the perfect cell's highest level, moved by r²SCAN's step from its k-point to the true top, and the gap of 5.9 eV is DD-RSH-CAM's by our DFT code. DD-RSH-CAM's share of exact exchange falls from 100% at short range to 25% at long range, which is the inverse of the crystal's electronic permittivity, and is half way between at 0.3 Å.", "With r²SCAN, VASP also relaxed the states that are stable or nearly so in a larger supercell, of 190 atoms whose images lie 13.3 Å apart, and corrected them likewise. That changed their energies by +0.01 eV at +1. DD-RSH-CAM wasn't run in that cell, and its energies at those charges are given the same changes.", "As the Fermi level rises through the gap, the defect's charge goes from +1 to 0. (+1/0) is shallow: no deeper state of its electron was found, and a hydrogen-like model with a calculated band mass of 0.26 free-electron masses binds it by roughly 0.018 eV. No negative state was found to be stable in the gap.", "Counting from the valence-band top, the study from r²SCAN's energies, in HSE06's gap of 4.6 eV, has (+1/0) shallow, about 0.018 eV from the conduction-band bottom by a hydrogen-like model.", "At a charge of +1, it has 4 Ga at 2.03 to 2.29 Å, where O had 4 Ga at 1.93 to 2.07 Å.", "In DD-RSH-CAM some of the charge is in a band at a charge of 0, so that state is left out.", "The defect's own relaxation in DD-RSH-CAM gained 0.01 eV at +1.", "These further numbers aren't settled. A state at a charge of 0 isn't counted, since some of the charge is in a band. If it is counted, then by DD-RSH-CAM's own states, at +1 and 0, (+1/0) lies 0.54 eV inside the conduction band. The energy of so spread an electron depends on the cell. At its one k-point, the perfect crystal's lowest empty level lies 1.29 eV above the conduction-band bottom, and the electron gains up to 0.48 eV by exchange with itself.", "A shallow level's depth isn't the hybrid's own, since the model takes its mass and permittivity from the study in r²SCAN. In our tests on nine oxides of Zn, Cd or main-group metals, DD-RSH-CAM's gap was always wider than the measured one, by 0.7 eV on average. So this gap may be too wide, and levels may lie nearer one edge or both than is given.", "The remaining notes are on the crystal's structure and ground state.", "The crystal lies 18 meV per atom above another structure of this formula, a measured one (COD 2004987) in space group C2/m."]}, "run_times": {"this_property": ["Our DFT code, r²SCAN DFPT permittivity and Born charges with their ground state (10 atoms, 98 k-points, 98-point k-mesh for the density and further k-points of its own for the field's response): 13 s on 4 vCPUs (Intel Xeon 6975P-C).", "Our DFT code, RPA@r²SCAN dielectric matrix at one q-point with its ground state (10 atoms, 9 k-points, 865 empty bands, 150 eV screening cutoff): 9 s on 4 vCPUs (AMD EPYC).", "Our DFT code, DD-RSH-CAM single point (10 atoms, 4×4×4 k-mesh): 12 s on 16 vCPUs (AMD EPYC).", "Our DFT code, DD-RSH-CAM's screened stand-in single point with band energies (10 atoms, 4×4×4 k-mesh, bands at 1 k-point): 17 s on 16 vCPUs (AMD EPYC).", "Our DFT code, r²SCAN single point (10 atoms, 98 k-points): 4 s on 4 vCPUs (AMD EPYC).", "Our DFT code, HSE06 single point with band energies (10 atoms, 4×4×4 k-mesh, bands at 1 k-point): 14 s on 16 vCPUs (AMD EPYC).", "Our DFT code, r²SCAN single point with band energies (10 atoms, 6×6×6 k-mesh, bands at 4 k-points): 6 s on 4 vCPUs (AMD EPYC).", "Our DFT code, r²SCAN DFPT Γ-point phonons, permittivity and Born charges with their ground state (10 atoms, 98 k-points, 98-point k-mesh for the density and further k-points of its own for the field's response): 11 s on 16 vCPUs (AMD EPYC).", "pydefect, finite-size charge corrections, 12 runs: 2 to 4 s each on 4 vCPUs, summing to 29 s.", "Its runs, timed or not, include those on the perfect crystal, and the semilocal search for the defect's structures."]}}